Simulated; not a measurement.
{"series": "A molecule breaks one of a surface atom's bonds (the etchant: HCl; the proton's relay: none; the surface: amorphous Si₃N₄ with 4.3 NH₂ and 4.3 NH per nm²; the site: 3; the bond: to *N (a back bond); the atom's bonds to the solid: 3)", "what_changes": "the atom's end groups", "about": "These values are gathered from the members' own records, and the series may have further members that aren't given here. A pair of members is compared in the methods that have both. The methods disagree on it if two put it in opposite orders, each by more than any stated margin, and it's otherwise too close to tell if one is within that margin. Signs are counted likewise. A percentage is null where the mean size is within the margin. Agreement between methods doesn't show that they're right.", "quantities": [{"quantity": "the reaction energy, in eV", "methods_and_checks": [{"for": ["(NH₂)"], "about": "Plane-wave PAW DFT on slabs in VASP 6.6.1, with no zero-point terms. A learned potential proposed the structures, r²SCAN+rVV10 converged them, and any other method is a single point on those. Where 17 saddles from the same search were set against experiments, mostly for small molecules on silicon and metals, r²SCAN+rVV10's energy from the gas was off by 0.38 eV on average (70% of their mean size), and too low in 16. Against seven measured activation energies of eliminations from silanes, halodisilanes and germanes in the gas, r²SCAN+rVV10 with zero-point terms was off by 0.18 eV on average (8%), and missed our mark on the changes between like reactions (0.28 eV off, or about 100% of their mean size). On those molecules ωB97M-V (7%) and CCSD(T) (5%) met our marks. The highest step of one atom's removal didn't predict the measured activation energies of eight whole etches of Si and SiO₂, and missed our mark. Three of those, all by halogens or their atoms, had a stage for which no path to a stable product was found, and the other five were off by 0.8 eV on average (about 80%). These checks, and any counts of repeated searches, are from calculations in our DFT code, another code. The quickest 26 of 28 steps that were searched afresh in both codes had the same sort of outcome, though in one a search found only a part of the path. Their r²SCAN+rVV10 barriers and other energies differed by a mean 0.018 eV (under 2%), and by at most 0.05 eV but for two reaction energies (0.13 and 0.28 eV), whose searches probably found different products. The other 2 weren't compared. RPBE has no dispersion term, so can put a state that dispersion binds, as it does a large adsorbed molecule, far too high. The methods' agreement is therefore also counted without it."}, {"for": ["F"], "about": "Plane-wave PAW DFT on slabs in VASP 6.6.1, with no zero-point terms. A learned potential proposed the structures, r²SCAN+rVV10 converged them, and any other method is a single point on those. Where 17 saddles from the same search were set against experiments, mostly for small molecules on silicon and metals, r²SCAN+rVV10's energy from the gas was off by 0.38 eV on average (70% of their mean size), and too low in 16. Against seven measured activation energies of eliminations from silanes, halodisilanes and germanes in the gas, r²SCAN+rVV10 with zero-point terms was off by 0.18 eV on average (8%), and missed our mark on the changes between like reactions (0.28 eV off, or about 100% of their mean size). On those molecules ωB97M-V (7%) and CCSD(T) (5%) met our marks. The highest step of one atom's removal didn't predict the measured activation energies of eight whole etches of Si and SiO₂, and missed our mark. Three of those, all by halogens or their atoms, had a stage for which no path to a stable product was found, and the other five were off by 0.8 eV on average (about 80%). These checks, and any counts of repeated searches, are from calculations in our DFT code, another code. The quickest 26 of 28 steps that were searched afresh in both codes had the same sort of outcome, though in one a search found only a part of the path. Their r²SCAN+rVV10 barriers and other energies differed by a mean 0.018 eV (under 2%), and by at most 0.05 eV but for two reaction energies (0.13 and 0.28 eV), whose searches probably found different products. The other 2 weren't compared. RPBE has no dispersion term, so can put a state that dispersion binds, as it does a large adsorbed molecule, far too high. The methods' agreement is therefore also counted without it. A value “on a cluster” is a hybrid's on the slab, corrected to the named method on a cluster that is cut from it, and so isn't independent of that hybrid's."}], "members": [{"member": "(NH₂)", "note": "Its own record lists a doubt. It's to the lowest product found. The first search's product gives -0.45 eV in r²SCAN+rVV10. ", "r²SCAN+rVV10": -0.76, "HSE06-D3(BJ)": -0.75, "rev-vdW-DF2": -0.66, "RPBE": 0.02}, {"member": "F", "note": "Its own record lists a doubt. In its adsorbed complex a proton is shared or has passed to a base. It's to the lowest product found. The path's own is -0.51 eV in r²SCAN+rVV10. ", "r²SCAN+rVV10": -0.69, "HSE06-D3(BJ)": -0.67, "rev-vdW-DF2": -0.59, "RPBE": 0.05}], "agreement": {"margin": 0.03, "all methods but RPBE": {"on_each_member's_sign": {"agree": 2, "disagree": 0}, "on_each_pair's_order": {"agree": 1, "disagree": 0}}, "all methods": {"on_each_member's_sign": {"agree": 0, "disagree": 1, "too_close_to_tell": 1}, "on_each_pair's_order": {"agree": 0, "disagree": 0, "too_close_to_tell": 1}}, "HSE06-D3(BJ) against r²SCAN+rVV10": {"on_each_member's_sign": {"agree": 2, "disagree": 0}, "on_each_pair's_order": {"agree": 1, "disagree": 0}, "mean_difference": 0.015, "mean_absolute_difference_as_percent_of_the_mean_size": 2.1, "mean_absolute_difference_in_changes_between_members_as_percent_of_their_mean_size": 14.3}, "rev-vdW-DF2 against r²SCAN+rVV10": {"on_each_member's_sign": {"agree": 2, "disagree": 0}, "on_each_pair's_order": {"agree": 1, "disagree": 0}, "mean_difference": 0.1, "mean_absolute_difference_as_percent_of_the_mean_size": 13.8, "mean_absolute_difference_in_changes_between_members_as_percent_of_their_mean_size": 0.0}, "RPBE against r²SCAN+rVV10": {"on_each_member's_sign": {"agree": 0, "disagree": 1, "too_close_to_tell": 1}, "on_each_pair's_order": {"agree": 0, "disagree": 0, "too_close_to_tell": 1}, "mean_difference": 0.76, "mean_absolute_difference_as_percent_of_the_mean_size": 104.8, "mean_absolute_difference_in_changes_between_members_as_percent_of_their_mean_size": 57.1}}}]}